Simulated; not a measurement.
{"title": "Diffusion of Ru through NbSi₂, by Nb vacancies", "series": ["Guests in NbSi₂, on the Nb site", "Ru in silicides, on a metal's site"], "method": "Plane-wave PAW DFT in our DFT code, in a neutral periodic cell of the ideal crystal, of fixed size, at 0 K, with no zero-point energy or spin–orbit coupling. The learned potential PET-OMat-S 1.0 proposed starting structures, and gives none of the values. r²SCAN relaxed them with quicker settings: a 2×2×2 k-mesh, a smearing of 0.2 eV, coarser grids, larger cores for a host's late metals, and plane waves that fade out around 390 eV. r²SCAN's energies are single points at those structures, on a 5×5×5 mesh (interpolated from a coarser one) with that cutoff at 450 eV and a search for lower electronic and magnetic states, and are extrapolated from a smearing of 0.1 eV to none. PBEsol, RPBE and optB86b-vdW gave single points on the coarse mesh, with spin only where r²SCAN has moments and with those structures stretched to each one's own lattice, and take r²SCAN's correction for the mesh.", "search": "The potential found 14 forms and tried 53 paths between them. r²SCAN then made 17 relaxations, screened the saddles that could matter by single points, and made 8 climbing-image elastic bands, from bent starts. No saddle's vibrations were calculated. The search allows one vacancy, within 5.9 Å of the guest, and at most one host atom on a wrong site, so it leaves out clusters of vacancies. This is diffusion through the perfect lattice, while in a real film grain boundaries are often much faster.", "definitions": "The migration barrier is the highest saddle of the lowest path found on which the guest can travel without end, over the defect's lowest form. The pair has to travel as a whole, so the vacancy must also get round the guest, or leave it and come back. A binding energy is positive where the two attract. The activation energies are the highest saddle over the lone guest on its site, with and without the cost of making the vacancy, and hold at low temperature while few guests are paired. But where a vacancy costs less than the binding energy, most guests on these sites are paired in equilibrium, so the one with equilibrium vacancies counts from the pair, and equals the migration barrier. Clusters aren't allowed for. A guest that prefers another sort of site has to pay that difference too. A removed host atom goes to a reservoir at either of two limits. Each is where the host meets that pure element (body-centred cubic Nb; diamond-cubic Si) or, if that comes first, where the other element's vacancies cost nothing. Each method has its own limits, which are named as in r²SCAN. These are outer bounds, which ignore antisites, the host's other compounds and any that the guest would form. A relaxation volume is by how much the defect would swell the crystal at a fixed shape (which the bulk modulus also assumes), and directions are on the conventional cell's three axes.", "known_errors": "Against measurements, the main method's activation energies with equilibrium vacancies, taken at a pure element's chemical potential or midway between the two and not at these records' narrower limits, were 51% off on average (2.25 eV, and at worst 101% too high, for Mo in MoSi₂) for 10 cases in TiC, ZrC, NbC, NiAl, MoSi₂, TiSi₂, CoSi₂ and TiN, and 9 were too high. That misses our mark for the values. The other functionals erred alike. The cell's size and the search's limits explain a part. The rest, which wasn't tested, is probably that real samples are off stoichiometry, and diffuse by clusters of defects or along boundaries. So diffusion in a real film may be many decades faster. The barrier wasn't checked apart from the other terms. In tests, a final mesh 1.6 times as dense moved 9 barriers by 0.01 eV on average (0.4% of their size, and 0.03 eV at most), and 21 vacancies' formation energies by 0.03 eV on average (1.4% of their size, and 0.13 eV at most). Cells of twice the size moved 14 barriers by 0.09 eV on average (3.0% of their size, and 0.39 eV at most), and 12 vacancies' formation energies by 0.07 eV on average (2.3% of their size, and 0.29 eV at most). VASP in our DFT code's place moved 7 barriers by 0.01 eV on average (0.3% of their size, and 0.02 eV at most), and 4 vacancies' formation energies by 0.01 eV on average (0.3% of their size, and 0.02 eV at most). The search can miss a lower path or form. Of 53 routes that a test searched again, twice as hard and with other potentials, 4 ended with a saddle or a resting form over 0.1 eV lower, and 2 with one that much higher, by up to 23% of the barrier. Binding energies are less sure in proportion. The denser mesh moved 7 of them by 0.03 eV on average (9% of their size, and 0.06 eV at most), and the larger cells moved 10 by 0.04 eV (10%, and 0.14 eV at most).", "doubts": ["Some of these results are doubtful; see the notes after them."], "host": {"name": "NbSi₂", "structure": "CrSi₂ type", "space_group": "P6_222 (180)", "r²SCAN lattice constants, Å": [4.795, 4.795, 6.582], "r²SCAN bulk modulus, GPa": 185, "supercell": "162 sites, at least 13.16 Å from their images", "formation energy, eV per atom": {"r²SCAN": -0.54, "PBEsol": -0.66, "RPBE": -0.53, "optB86b-vdW": -0.53}, "r²SCAN mean Bader charges, e": {"Nb": 0.9, "Si": -0.45}, "r²SCAN chemical potentials, in eV from the pure elements'": {"Nb-rich": {"Nb": 0.0, "Si": -0.8}, "Si-rich": {"Nb": -1.61, "Si": 0.0}}}, "values": {"migration barrier, eV": {"r²SCAN": 5.19, "PBEsol": 5.16, "RPBE": 4.87, "optB86b-vdW": 4.97}, "vacancy's formation energy, eV": {"against pure Nb": {"r²SCAN": 3.97, "PBEsol": 3.84, "RPBE": 3.58, "optB86b-vdW": 3.65}, "Nb-rich": {"r²SCAN": 3.97, "PBEsol": 3.84, "RPBE": 3.58, "optB86b-vdW": 3.65}, "Si-rich": {"r²SCAN": 2.36, "PBEsol": 1.87, "RPBE": 2.0, "optB86b-vdW": 2.05}}, "activation energy with equilibrium vacancies, eV": {"Nb-rich": {"r²SCAN": 8.76, "PBEsol": 8.65, "RPBE": 8.12, "optB86b-vdW": 8.28}, "Si-rich": {"r²SCAN": 7.15, "PBEsol": 6.68, "RPBE": 6.54, "optB86b-vdW": 6.68}}, "binding energy of the lowest pair, eV": {"r²SCAN": 0.4, "PBEsol": 0.35, "RPBE": 0.33, "optB86b-vdW": 0.34}, "activation energy at a fixed concentration of vacancies, eV": {"r²SCAN": 4.79, "PBEsol": 4.81, "RPBE": 4.54, "optB86b-vdW": 4.63}, "r²SCAN binding energy of a pair 5.0 Å apart, partly with the quicker settings, eV": 0.05, "the path's highest hop that moves the guest": {"in which": "the guest moves 3.19 Å", "its top over the lowest pair, eV": {"r²SCAN": 4.27, "PBEsol": 4.32, "RPBE": 4.01, "optB86b-vdW": 4.08}}, "directions": "That barrier is for travel along [0 0 1] or any equivalent. A vacancy that goes further than 5.9 Å from the guest wasn't tried, and might open more directions at that barrier.", "migration barrier in all three dimensions (an upper bound), eV": {"r²SCAN": 5.56, "PBEsol": 5.5, "RPBE": 5.21, "optB86b-vdW": 5.31}, "agreement": "r²SCAN, PBEsol, RPBE and optB86b-vdW put the migration barrier from 4.87 to 5.19 eV, a spread of 6% of r²SCAN's value."}, "rates": {"about": "Each is log₁₀ of a rate in s⁻¹, as ν exp(−E/kT) with that functional's energy. ν is 4.8 THz, the frequency in a sine-shaped well of the limiting hop's r²SCAN height, length and mass. That leaves out the entropy and the number of equivalent hops, which can add two or more decades, and an error of 0.1 eV is 0.75 decades at 400 °C.", "one pair's passages over the highest saddle": {"100 °C": {"r²SCAN": -57.4, "PBEsol": -56.9, "RPBE": -53.1, "optB86b-vdW": -54.4}, "400 °C": {"r²SCAN": -26.2, "PBEsol": -25.9, "RPBE": -23.8, "optB86b-vdW": -24.5}, "800 °C": {"r²SCAN": -11.7, "PBEsol": -11.5, "RPBE": -10.2, "optB86b-vdW": -10.6}}}, "the lowest form, in r²SCAN": {"form": "The guest is on a site of Nb, 0.06 Å from its centre. Empty site: Nb (3.2 Å from the guest).", "guest's nearest atoms' distances, Å": {"Si": [2.56, 2.56, 2.57, 2.58, 2.66, 2.67, 2.69, 2.74, 2.75, 2.95], "Nb": [3.21, 3.28, 3.3]}, "guest's Bader charge, e": -0.65, "guest's Bader volume, Å³": 17.3, "guest's moment, μB": 0.0, "relaxation volume, Å³": -11.2, "atoms around the guest (x y z from it, Å)": "Si 1.21 0.58 2.18; Si -1.25 -0.61 2.15; Si -1.26 0.57 -2.16; Si 1.20 -0.70 -2.18; Si -0.09 2.66 0.06; Si 2.36 1.26 -0.01; Si -2.31 1.37 0.10; Si 2.36 -1.38 0.01; Si -2.38 -1.37 -0.02; Si -0.02 -2.95 0.00; Nb 1.19 2.02 -2.19; Nb 1.18 -2.13 2.19; Nb -1.22 -2.14 -2.20"}, "the highest saddle, in r²SCAN": {"on a hop in which": "an atom of Nb moves 3.29 Å", "that atom's nearest atoms' distances, Å": {"Si": [2.45, 2.45, 2.45, 2.51, 2.97, 3.0, 3.08, 3.15]}, "guest's nearest atoms' distances, Å": {"Si": [2.41, 2.51, 2.53, 2.59, 2.61, 2.68, 2.76, 2.77, 2.94, 3.11]}, "guest's Bader charge, e": -0.71, "guest's Bader volume, Å³": 17.1, "guest's moment, μB": 0.0, "relaxation volume, Å³": -2.2, "atoms around the guest (x y z from it, Å)": "Si -1.13 0.58 -2.04; Si 1.14 0.71 2.12; Si -1.33 -0.53 2.09; Si 2.28 -1.24 -0.06; Si 1.14 -0.56 -2.28; Si 2.28 1.41 -0.09; Si -2.47 -1.23 -0.12; Si -0.09 -2.76 -0.07; Si -0.06 2.94 -0.02; Si -2.68 1.56 -0.22; Nb 1.12 -2.01 2.13; Nb -1.33 2.16 2.08; Nb 1.06 2.17 -2.26; Nb -1.31 -2.00 -2.30"}, "path": {"about": "Energies here are r²SCAN's with the quicker settings, over form A, which is the lowest with the final ones. These hops can be repeated without end, and each round advances the guest by 2.19 Å along [0 0 1] on average.", "forms": {"A": {"energy, eV": 0.0, "form": "The guest is on a site of Nb, 0.06 Å from its centre. Empty site: Nb (3.2 Å from the guest)."}, "B": {"energy, eV": 0.35, "form": "The guest is on a site of Nb, 0.02 Å from its centre. Empty site: Nb (5.0 Å from the guest)."}, "C": {"energy, eV": 0.51, "form": "The guest is on a site of Nb, 0.07 Å from its centre. Empty site: Nb (4.8 Å from the guest)."}, "D": {"energy, eV": 0.34, "form": "The guest is on a site of Nb, 0.07 Å from its centre. Empty site: Nb (4.9 Å from the guest)."}}, "hops": [{"from": "A", "to": "B", "in which": "an atom of Nb moves 3.28 Å", "top, eV": 5.07}, {"from": "B", "to": "C", "in which": "an atom of Nb moves 3.29 Å", "top, eV": 5.22}, {"from": "C", "to": "D", "in which": "an atom of Nb moves 3.28 Å", "top, eV": 5.13}, {"from": "D", "to": "A", "in which": "an atom of Nb moves 3.26 Å", "top, eV": 5.11}, {"from": "A", "to": "A", "in which": "the guest moves 3.19 Å", "top, eV": 4.26}]}, "notes_on_the_results": {"doubts": ["A host atom's hop limits the path, and atoms can take wrong sites well under its top. Cycles with two host atoms on wrong sites weren't tried, so the barrier is an upper bound."]}, "run_times": ["r²SCAN relaxation of the perfect supercell, in our DFT code (162 atoms): 75 s on 16 vCPUs (AMD EPYC).", "r²SCAN single points at the full cutoff, on the fine mesh with a search for lower electronic states, and on the coarse mesh, in our DFT code, 9 runs (161 to 162 atoms): 37 to 68 s each on one H100.", "single points in PBEsol, RPBE, optB86b-vdW, in our DFT code, 4 runs (161 to 162 atoms): 11 to 77 s each on one H100.", "relaxations of a reference crystal or molecule in each functional, in our DFT code, 8 runs (1 to 9 atoms): 4 to 49 s each on 8 vCPUs (AMD EPYC, AMD EPYC 9755).", "a search for forms and paths with the learned potential PET-OMat-S 1.0, which only proposes structures (161 atoms): 775 s on 8 vCPUs (Intel Xeon).", "a stretch of the search for the lowest path, which is many r²SCAN relaxations and elastic bands, in our DFT code (161 atoms): 316 s on one H100.", "a search for single sites' forms with the learned potential PET-OMat-S 1.0, which only proposes structures, 2 runs (161 to 162 atoms): 58 to 411 s each on 4 vCPUs (AMD EPYC).", "r²SCAN relaxations of one site, in our DFT code, 2 runs (161 to 162 atoms): 367 to 396 s each on 8 vCPUs (AMD EPYC, AMD EPYC 9755)."]}